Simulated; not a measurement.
{"formula": "Au3Sn5Sb", "space_group": "P2/m", "property": "band gap", "method": {"name": "HSE06, without phonons or spin–orbit coupling, but for the values that name the coupling", "program": "dft", "known_error": "In our tests HSE06 closed several narrow gaps, of up to 0.3 eV, and an optical one of 0.75 eV. A zero can also be false where the real crystal has a lower symmetry."}, "notes": ["The remaining notes are on the crystal's structure and ground state.", "r²SCAN puts grey tin, the reference for Sn, about 0.1 eV per atom too far below white tin, the metal (against the real difference in Mehl et al., arXiv:2010.07168). So a metal's formation energy can be about 0.1 eV too high for each Sn atom, as our fit to measured intermetallics also finds, with a wide scatter. That changes its energy above the hull only where elemental Sn is a competing phase."], "structure": {"cell": {"a": 6.88, "b": 4.119, "c": 16.225, "beta": 90.61}, "sites": [["Au", "1a", 0, 0, 0], ["Au", "1h", 0.5, 0.5, 0.5], ["Au", "2m", -0.0009, 0, 0.6672], ["Au", "2n", 0.4997, 0.5, 0.8323], ["Sn", "2m", 0.3592, 0, 0.5963], ["Sn", "2m", 0.362, 0, 0.9312], ["Sn", "2m", 0.3661, 0, 0.2672], ["Sn", "2n", 0.1349, 0.5, 0.4316], ["Sn", "2n", 0.1369, 0.5, 0.0992], ["Sb", "2n", 0.1332, 0.5, 0.7655]], "relaxed_in": "r²SCAN", "starting_structure": "a calculated one from the Alexandria database"}, "values": {"band_gap_eV": 0.0, "band_gap_with_spin_orbit_eV": 0.0}, "ground_state": {"method": "r²SCAN", "program": "dft", "energy_above_hull_meV_per_atom": 1, "band_gap_eV": 0.0, "band_gap_with_spin_orbit_eV": 0.0, "magnetic_order": "none"}, "notes_on_the_results": {"notes": ["When HSE06 is made self-consistent with spin–orbit coupling, there is still no gap."]}, "run_times": {"this_property": ["HSE06 single point with band energies (18 atoms, 30 k-points, bands at 10 k-points): 96 s on 32 vCPUs (Intel Xeon).", "r²SCAN+SOC single point with band energies (18 atoms, 70 k-points, with a search for the band edges over many further k-points): 3.1 min on 16 vCPUs (Intel Xeon).", "HSE06+SOC single point with band energies (18 atoms, 30 k-points, bands at 3 k-points): 62 min on 8 vCPUs (Intel Xeon).", "Together these used 10 vCPU-hours."]}}